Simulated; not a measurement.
{"formula": "PdH2S4O14", "space_group": "P2_1/c", "property": "lattice thermal conductivity", "of": {"temperature_K": 300}, "method": {"name": "the phonons' Boltzmann equation with three-phonon, four-phonon and isotope scattering but none by spins, and wave-like tunnelling between branches, on forces from r²SCAN+rVV10", "program": "The DFT code, phono3py 4.13 and FourPhonon 1.3, with our own scripts for the force constants", "known_error": "Our test against measurement left out runs that failed such a check."}, "notes": ["The crystal is taken as perfectly ordered, and any mixing of its elements on one kind of site, as in a solid solution, would usually lower the conductivity, and greatly if their masses differ widely.", "The forces are those of the ferromagnetic state that was calculated, at 0 K. Heat that the spins carry is left out, and so is their scattering of phonons. That scattering would lower the lattice's part, above all where the spins are disordered. In our test at 300 K, MnF₂, MnO and MnTe, and NiO and Fe₂O₃ with a U, came out at 0.7 to 1.4 times their measured conductivities, but Cr₂O₃ at 3.4 times.", "An element's sites are numbered in the order in which the structure lists them.", "Wavevectors q are in the reciprocal axes of the conventional cell.", "The remaining notes are on the crystal's structure and ground state.", "Without a U, the gap in r²SCAN+rVV10 of a compound with moments on an open d shell can be several times too narrow.", "r²SCAN+rVV10 can choose the wrong magnetic order, or give one to a crystal that really has none."], "caution": "Some of these results are doubtful; see the notes after them.", "structure": {"cell": {"a": 9.184, "b": 6.803, "c": 9.066, "beta": 116.98}, "sites": [["Pd", "2a", 0, 0, 0], ["H", "4e", 0.4693, 0.2132, 0.5598], ["S", "4e", 0.2035, 0.6818, 0.8843], ["S", "4e", 0.274, 0.1355, 0.6145], ["O", "4e", 0.0686, 0.6873, 0.7188], ["O", "4e", 0.1457, 0.0033, 0.4651], ["O", "4e", 0.1667, 0.2375, 0.1479], ["O", "4e", 0.208, 0.6475, 0.4822], ["O", "4e", 0.3559, 0.2401, 0.0339], ["O", "4e", 0.3595, 0.6226, 0.898], ["O", "4e", 0.3842, 0.0133, 0.7437]], "relaxed_in": "r²SCAN+rVV10", "starting_structure": "a calculated one from the Materials Project"}, "values": {"conductivity_W_per_m_K": null}, "ground_state": {"method": "r²SCAN+rVV10", "program": "dft", "energy_above_hull_meV_per_atom": 0, "magnetic_order": "ferromagnetic", "kind_of_order_is_decided_in_this_method": false}, "notes_on_the_results": {"notes": ["The conductivity isn't settled, since much of the heat would pass by tunnelling between modes, which this method overestimates in a crystal of weakly bound layers, chains or molecules.", "The solution itself came to 0.91 W/(m K), as a mean over directions. That and the figures below may be far off, and count as no values. The force constants were fitted to the forces in 70 randomly displaced supercells, with Born charges found by perturbation theory with PBEsol+U, on the crystal as relaxed in that, with a U of 3.5 eV on Pd.", "By direction, the solution came to 1.15 W/(m K) along a, 0.92 along b and 0.73 along c, and its principal values are 0.65, 0.92 and 1.15. The lowest lies 4° from the normal to a and b. The lowest isn't settled, since much of it is tunnelling between modes, which this method overestimates across weakly bound layers or chains.", "The heat capacity is 2.04 MJ/(m³ K). In displacements as large as classical thermal motion's, the cubic forces are 14% of the harmonic ones. The strongest bonds set that figure, which says little of a loosely held atom. Over all the modes, most of which carry little heat, the phonons' widths are on average 6.4% of their frequencies, and would be 2.1% without four-phonon scattering. Four-phonon collisions make 36% of the scattering of those that carry the heat.", "Half of the heat is carried by phonons below 35 cm⁻¹, and nine tenths below 151, in a spectrum that reaches 3104 and whose widest gap runs from 1412 to 2923. Half is carried by free paths of over 11 nm, in modes that hold 0.64% of the heat capacity. Half is carried by phonons that are faster than 2.1 km/s, and half by those that live longer than 4.7 ps. These medians follow whichever modes still carry the heat, so more scattering can raise them.", "By frequency, in steps of 25 cm⁻¹ from zero, the shares of the heat are 23, 51, 9, 4, 2, 1, 1, 2, 1 and 1%, with 5% above 250. By branch, counted from the lowest at each wavevector, the first 6 carry 25, 28, 21, 3, 2 and 2%, and the other 120 together 19%.", "These are the 8 modes with the largest shares of the heat on this mesh of 125 wavevectors, each with its number of equivalent wavevectors, its frequency, speed and lifetime, and their joint share: branch 3 at q = (1/5, 0, 0), ×2, 35 cm⁻¹, 4.2 km/s, 7.7 ps, 5.2%; branch 1 at q = (0, 0, 1/5), ×2, 14 cm⁻¹, 2.4 km/s, 22 ps, 4.7%; branch 3 at q = (1/5, 0, −1/5), ×2, 33 cm⁻¹, 3.8 km/s, 7.2 ps, 4.0%; branch 2 at q = (1/5, 1/5, 0), ×4, 31 cm⁻¹, 2.4 km/s, 8.4 ps, 3.7%; branch 2 at q = (1/5, 0, 0), ×2, 21 cm⁻¹, 2.3 km/s, 15 ps, 3.1%; branch 2 at q = (0, 1/5, 0), ×2, 24 cm⁻¹, 2.2 km/s, 11 ps, 2.8%; branch 3 at q = (0, 1/5, 0), ×2, 40 cm⁻¹, 3.2 km/s, 5.1 ps, 2.7%; branch 1 at q = (1/5, 1/5, 0), ×4, 23 cm⁻¹, 2.1 km/s, 6.7 ps, 2.5%. The modes nearest Γ also stand for the longer waves that the mesh misses, so their shares, and those of the lowest frequencies, depend on the mesh. The four-phonon rates are sampled at random, so the lifetime and share of a mode that is scattered mostly that way can be far off.", "It would be 47% higher without four-phonon scattering, the same with one isotope of each element, and the same by relaxation times. Tunnelling between modes gives 40% of it, or 0.36 W/(m K), which is left out of the shares of the heat above. Our own correction for the longest sound waves, which phono3py's mesh samples poorly, gives 12% of the conductivity. In grains of 100 nm, whose walls scatter every phonon, it is 0.83 W/(m K), or 91% as much. That includes 0.36 W/(m K) of tunnelling, which was calculated again with the walls' scattering added to the modes' widths. Of the heat in those grains, tunnelling aside, half is carried below 39 cm⁻¹ and nine tenths below 178, and the lowest three branches carry 71%. Tunnelling isn't calculated again for the mean values without four-phonon scattering and with one isotope of each element, but is held at 0.36 W/(m K).", "By the fitted force constants, the lowest optical mode at Γ is 54 cm⁻¹, moving the atoms mostly along a, with 49% of its kinetic energy on O (16% on O7 and 11% on O6), 34% on Pd and 16% on S (12% on S2); and the lowest mode of the waves that double the cell, at q = (1/2, 0, 0), is 26 cm⁻¹, moving the atoms mostly along c, with 46% of its kinetic energy on O, 29% on Pd and 25% on S (16% on S1). Under 40 cm⁻¹ the fit can be off by tens of cm⁻¹, and can hide a weak instability. A mode can be low because its atoms are heavy, so these shares needn't show which atom is held most loosely.", "At 300 K its phonons are strongly damped. Heat then also shifts their frequencies, which is left out, and can change the value by a third or more. The widths and the four-phonon share may be too high, and the conductivity too low, since the crystal has stiff bonds, with phonons up to 3104 cm⁻¹, and where such bonds swing, as in a molecular ion, this method can overstate four-phonon scattering. Hydrogen's zero-point motion is large, and its effect on the force constants is left out. In our test, r²SCAN gave LiH 1.5 times its measured conductivity, and NaH 3 times a pressed pellet's.", "A separate calculation of its harmonic spectrum, by frozen waves, found no imaginary mode at its own wavevectors.", "The remaining notes are on the crystal's structure and ground state.", "The magnetic order is undecided, since the lowest states are too close to rank with confidence."]}, "run_times": {"this_property": ["Drawing of randomly displaced supercells: 5 s on 4 vCPUs (AMD EPYC).", "r²SCAN+rVV10 single point, 74 runs (spin-polarised): from 20 s (126 atoms, 4 k-points) to 3.0 min (210 atoms, 12 k-points) on 16 vCPUs, summing to 58 min.", "PBEsol+U single point (42 atoms, 24 k-points, spin-polarised): 7 s on 16 vCPUs (AMD EPYC).", "PBEsol+U relaxation, 2 runs (42 atoms, spin-polarised): 32 s (72 k-points, 2 steps) and 47 s (24 k-points, 14 steps) on 16 vCPUs (AMD EPYC).", "PBEsol+U single point with band energies, 2 runs (42 atoms, 72 k-points, spin-polarised): 28 s (bands at 23 k-points) and 75 s (bands at 54 k-points) on 16 vCPUs (AMD EPYC).", "PBEsol+U DFPT permittivity and Born charges with their ground state (42 atoms, 36 k-points, further k-points of its own for the field's response, spin-polarised): 84 s on 16 vCPUs (AMD EPYC).", "phono3py and FourPhonon, phonon Boltzmann transport with three-phonon scattering and randomly sampled four-phonon processes, after a fit of force constants to given forces (42 atoms, 125 three-phonon q-points): 21 min on 16 vCPUs (AMD EPYC).", "Together these used 22 vCPU-hours."]}}